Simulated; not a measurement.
{"formula": "Sr2ZnPdO5", "space_group": "Cmc2_1", "property": "point defect", "of": {"defect": "Al on Zn's site"}, "method": {"name": "DD-RSH-CAM supercell at one k-point, with the atoms held where r²SCAN left them after a search in PBEsol, and corrected for its size", "program": "VASP 6.6.1, with our DFT code for the band gap and the permittivities, and pydefect 0.10.1 for the correction", "known_error": "Seventeen donors' levels were 0.19 eV from measured ones on average, but the six deeper than 0.1 eV were 0.4 off and the worst 1.7."}, "notes": ["Charges from +1 to −1 were calculated, in a supercell of 90 atoms whose images lie 10.3 Å apart. There, at one mean-value k-point, away from Γ, VASP relaxed ten defect structures with PBEsol, and then, with r²SCAN, the best at each charge that the defect held. A relaxation stops, often at its first step in the second functional, once it is predicted to gain under 4 meV more in the first or 8 meV in the second, and that gain is counted. One that runs out of steps may have up to 50 meV left. The size correction (after Kumagai and Oba) uses a static permittivity of 12.5 to 17.6 by axis.", "VASP then ran DD-RSH-CAM on three of the defect's structures and on the perfect cell, with the atoms held. Those are the states that were stable in r²SCAN or might become so, and the hybrid hasn't tested any other charge. The valence-band top is the perfect cell's highest level, moved by r²SCAN's step from its k-point to the true top, and the gap of 2.9 eV is DD-RSH-CAM's by our DFT code. DD-RSH-CAM's share of exact exchange falls from 100% at short range to 18% at long range, which is the inverse of the crystal's electronic permittivity, and is half way between at 0.3 Å. Where a band edge is made of d levels whose shell isn't full, DD-RSH-CAM's gap can be far too wide: by 1 to 3 eV in the monoxides from MnO to NiO (Liu et al., 2020, J. Phys.: Condens. Matter 32, 015502). In our tests it is 0.7 eV too wide in TiO₂, whose shell is empty, and in LiCoO₂, whose cobalt has no moment, it is 6.5 eV where HSE06 gives 4.2.", "Only the nearest neighbours are listed, so longer bonds may be left out.", "The remaining notes are on the crystal's structure and ground state.", "The gap of an oxide of Zn, Cd, In or tetravalent Sn in r²SCAN is often half the real one."], "caution": "Some of these results are doubtful; see the notes after them.", "values": {"host_band_gap_eV": 2.94, "stable_charges": [1, 0], "transition_levels": [{"charges": "+1/0", "above_valence_band_eV": 1.99, "below_conduction_band_eV": 0.96}]}, "structure": {"cell": {"a": 3.28, "b": 14.184, "c": 10.296}, "sites": [["Sr", "4a", 0, 0.0998, 0], ["Sr", "4a", 0, 0.1297, 0.3717], ["Zn", "4a", 0, 0.4496, 0.2193], ["Pd", "4a", 0, 0.2174, 0.6521], ["O", "4a", 0, 0.0723, 0.6232], ["O", "4a", 0, 0.2745, 0.0289], ["O", "4a", 0, 0.2989, 0.2735], ["O", "4a", 0, 0.358, 0.678], ["O", "4a", 0, 0.4989, 0.3881]], "relaxed_in": "r²SCAN", "starting_structure": "a calculated one from the Alexandria database"}, "ground_state": {"method": "r²SCAN", "program": "our DFT code", "energy_above_hull_meV_per_atom": 63, "magnetic_order": "none"}, "notes_on_the_results": {"notes": ["As the Fermi level rises through the gap, the defect's charge goes from +1 to 0. (+1/0) lies 1.99 eV above the valence-band top and 0.96 eV below the conduction-band bottom. No negative state was found to be stable in the gap (though the crossing (0/−1) lies only 0.23 eV inside the conduction band).", "Counting from the valence-band top, the study from r²SCAN's energies, in HSE06's gap of 1.9 eV, has (+1/0) at 1.41 eV. That puts (+1/0) 0.51 eV below HSE06's conduction-band bottom. Not all of that study's levels are settled.", "At a charge of +1, it has 4 O at 1.72 to 1.89 Å, where Zn had 4 O at 1.87 to 2.21 Å. At a charge of 0, with one unpaired electron and 41% of the atoms' spin on one Pd, it has 4 O at 1.73 to 1.86 Å, where Zn had 4 O at 1.87 to 2.21 Å, and lies 0.3 Å off the site.", "At a charge of 0, DD-RSH-CAM leaves a force of 1.4 eV/Å, net of any in the perfect cell, on an atom, so that state might gain up to some tenths of an eV by relaxing.", "This method has missed carriers that trap themselves on low-spin Co in its oxides, so it may miss one on Pd here, and a level near a band edge may in truth be deeper. Not every starting structure settled in the search for a distortion that traps an electron at a charge of +1, so a lower state at a charge of 0 may have been missed. At a charge of −1 the extra electrons spread widely from each of the search's usual starting structures that settled in PBEsol, whose conduction band lies too low. So four distorted starting structures were relaxed again at a k-point where that band lies 0.17 eV higher. None gave a settled structure with those electrons localised in the gap. A DX centre isn't ruled out."]}, "run_times": {"this_property": ["Our DFT code, r²SCAN DFPT permittivity and Born charges with their ground state (18 atoms, 120 k-points, further k-points of its own for the field's response): 63 s on 16 vCPUs (Intel Xeon).", "Our DFT code, RPA@r²SCAN dielectric matrix at one q-point with its ground state (18 atoms, 3 k-points, 999 empty bands, 150 eV screening cutoff): 30 s on 16 vCPUs (Intel Xeon).", "Our DFT code, DD-RSH-CAM single point (18 atoms, 80 k-points): 4.2 min on 16 vCPUs (Intel Xeon).", "Our DFT code, DD-RSH-CAM's screened stand-in single point with band energies (18 atoms, 80 k-points, bands at 4 k-points): 4.7 min on 16 vCPUs (Intel Xeon).", "Our DFT code, r²SCAN single point (18 atoms, 81 k-points): 49 s on 4 vCPUs (Intel Xeon).", "Our DFT code, HSE06 single point with band energies (18 atoms, 80 k-points, bands at 4 k-points): 2.2 min on 16 vCPUs (AMD EPYC).", "Our DFT code, r²SCAN single point with band energies (18 atoms, 80 k-points, bands at 4 k-points): 23 s on 4 vCPUs (Intel Xeon).", "Our DFT code, r²SCAN DFPT Γ-point phonons, permittivity and Born charges with their ground state (18 atoms, 120 k-points, further k-points of its own for the field's response): 76 s on 16 vCPUs (AMD EPYC).", "pydefect, finite-size charge corrections, 18 runs: 2 to 3 s each on 4 vCPUs, summing to 39 s.", "Its runs, timed or not, include those on the perfect crystal, and the semilocal search for the defect's structures."]}}